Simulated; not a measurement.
{"formula": "Cu2InAlSeS3", "space_group": "P1", "property": "Seebeck coefficient against doping and temperature", "of": {"carriers": "electrons"}, "method": {"name": "Boltzmann equation at a constant relaxation time, on r²SCAN's bands with spin–orbit coupling", "program": "The DFT code and BoltzTraP2 26.3.1"}, "notes": ["BoltzTraP2 interpolated the bands from 596 k-points that symmetry leaves distinct, and misses further points near the edges by about 2 meV.", "Each mass is that of one parabolic band with as many electrons and the same conductivity or Seebeck coefficient. Those are of the electrons alone, and count the undoped crystal's own among them.", "The values without an axis are for grains of all orientations side by side. In so low a symmetry the axes are the conductivity's principal ones, which are found anew at each doping and temperature.", "While one sign of carrier conducts, the coefficient depends on how the relaxation time changes with energy, and not on its length. The second set of values has scattering in proportion to the density of states, which in doped crystals missed measurements by more, nearly always falling short, and sometimes had the wrong sign.", "The highest power factor is sought among the dopings of 10¹⁷ to 10²¹ per cm³ that give the coefficient the carriers' own sign, and leave the Fermi level within 0.5 eV of the gap.", "Doping only moves the Fermi level in the static crystal's bands, which is crude at 10²¹ per cm³. Phonon drag and polarons are left out, and whether the crystal can be so doped or so heated isn't calculated.", "The remaining notes are on the crystal's structure and ground state.", "r²SCAN puts Cu's and Ag's filled d levels too high, so such a compound's gap is typically 0.6 to 1.1 eV too narrow, and can close."], "caution": "Some of these results are doubtful; see the notes after them.", "structure": {"cell": {"a": 5.475, "b": 5.48, "c": 6.693, "alpha": 113.85, "beta": 114.16, "gamma": 90.2}, "sites": [["Cu", "1a", 0, 0, 0], ["Cu", "1a", 0.2052, 0.7333, 0.4714], ["In", "1a", 0.7319, 0.26, 0.4843], ["Al", "1a", 0.4743, 0.516, 0.9921], ["Se", "1a", 0.5916, 0.1204, 0.7517], ["S", "1a", 0.1283, 0.6495, 0.753], ["S", "1a", 0.3371, 0.392, 0.2228], ["S", "1a", 0.8527, 0.8568, 0.2224]], "relaxed_in": "r²SCAN", "starting_structure": "a calculated one from the Open Quantum Materials Database"}, "values": {"net_doping_per_cm3": [1e+18, 1e+19, 1e+20, 1e+21], "seebeck_coefficient_microvolt_per_K": {"300 K": [-277, -110, -31, null], "600 K": [-370, -185, -62, null], "900 K": [-425, -238, -95, null]}, "seebeck_coefficient_with_scattering_by_density_of_states_microvolt_per_K": {"300 K": [-224, -69, -7, null], "600 K": [-310, -129, -16, null], "900 K": [-361, -173, -30, null]}, "seebeck_coefficient_by_axis_microvolt_per_K": {"best conducting": {"300 K": [-276, -110, -31, null], "600 K": [-370, -185, -63, null], "900 K": [-425, -239, -96, null]}, "second": {"300 K": [-277, -110, -31, null], "600 K": [-370, -185, -63, null], "900 K": [-426, -239, -96, null]}, "third": {"300 K": [-276, -110, -30, null], "600 K": [-369, -184, -60, null], "900 K": [-423, -237, -91, null]}}, "conductivity_over_relaxation_time_1e18_per_ohm_m_s": {"300 K": [0.14, 1.3, 9.4, null], "600 K": [0.13, 1.2, 9.1, null], "900 K": [0.12, 1.1, 8.6, null]}, "conductivity_over_relaxation_time_by_axis_1e18_per_ohm_m_s": {"best conducting": {"300 K": [0.15, 1.4, 10, null], "600 K": [0.14, 1.3, 9.8, null], "900 K": [0.13, 1.2, 9.2, null]}, "second": {"300 K": [0.15, 1.4, 9.7, null], "600 K": [0.13, 1.3, 9.4, null], "900 K": [0.12, 1.2, 8.9, null]}, "third": {"300 K": [0.13, 1.2, 8.4, null], "600 K": [0.12, 1.1, 8.1, null], "900 K": [0.11, 1.0, 7.6, null]}}, "undoped_seebeck_coefficient_microvolt_per_K": {"600 K": -639, "900 K": -436}, "undoped_seebeck_coefficient_with_scattering_by_density_of_states_microvolt_per_K": {"600 K": -836, "900 K": -538}, "undoped_seebeck_coefficient_by_axis_microvolt_per_K": {"best conducting": {"600 K": -546, "900 K": -413}, "second": {"600 K": -685, "900 K": -452}, "third": {"600 K": -703, "900 K": -443}}, "undoped_conductivity_over_relaxation_time_1e18_per_ohm_m_s": {"600 K": 0.0003, "900 K": 0.016}, "undoped_conductivity_over_relaxation_time_by_axis_1e18_per_ohm_m_s": {"best conducting": {"600 K": 0.00033, "900 K": 0.017}, "second": {"600 K": 0.0003, "900 K": 0.017}, "third": {"600 K": 0.00027, "900 K": 0.015}}, "undoped_carriers_of_each_sign_per_cm3": {"600 K": 2000000000000000.0, "900 K": 1.2e+17}, "fermi_level_above_the_conduction_band_bottom_eV": {"300 K": [-0.01, 0.08, 0.33, null], "600 K": [-0.09, 0.05, 0.32, null], "900 K": [-0.19, 0.0, 0.3, null]}, "conductivity_mass_in_electron_masses": {"300 K": [0.2, 0.21, 0.3, null], "600 K": [0.22, 0.23, 0.31, null], "900 K": [0.24, 0.25, 0.33, null]}, "seebeck_mass_in_electron_masses": {"300 K": [0.18, 0.19, 0.22, null], "600 K": [0.19, 0.2, 0.23, null], "900 K": [0.2, 0.21, 0.24, null]}, "highest_power_factor_over_relaxation_time_1e10_W_per_m_K2_s": {"300 K": 1.7, "600 K": 4.5, "900 K": 8.1}, "doping_at_that_power_factor_per_cm3": {"300 K": 7e+18, "600 K": 2e+19, "900 K": 4e+19}, "seebeck_coefficient_at_that_power_factor_microvolt_per_K": {"300 K": -133, "600 K": -138, "900 K": -135}, "gap_of_these_bands_eV": 1.02}, "ground_state": {"method": "r²SCAN", "program": "dft", "energy_above_hull_meV_per_atom": 25, "magnetic_order": "none"}, "notes_on_the_results": {"notes": ["The bands have a gap of 1.02 eV, against a gap of 1.03 eV without spin–orbit coupling.", "Within 0.3 eV of their bottom, the conduction bands have minima at Γ (one valley).", "The undoped values hang on the gap, and the coefficient above all on the assumption that electrons and holes have the same relaxation time. At 600 K they hold only for a perfect crystal, since a real one's defects can outnumber so few carriers. At 600 K the coefficient can be tens of μV/K off, since the sums count no state over 18 kT from the Fermi level. At 300 K the gap is too wide for the sums to give them.", "A null Seebeck coefficient at one doping is where the Fermi level would lie over 0.5 eV beyond the gap, which wasn't calculated."], "on_the_method": {"known_error": "In our only tests with gaps over 1 eV in r²SCAN, on three oxides and TiCoSb, whose gaps reach 2.2 eV, it fell short of all 14 measured coefficients, typically by a third."}}, "run_times": {"this_property": ["r²SCAN+SOC single point with band energies, 3 runs (8 atoms, 72 k-points): from 40 s (bands at 148 k-points) to 72 s (bands at 179 k-points) on 16 vCPUs (AMD EPYC), summing to 3.0 min.", "BoltzTraP2, band interpolation and Boltzmann transport (8 atoms, 16 bands, 596 irreducible k-points): 22 s on 4 vCPUs (AMD EPYC).", "BoltzTraP2, band interpolation and search for valleys (8 atoms, 16 bands, 596 irreducible k-points): 14 s on 4 vCPUs (AMD EPYC).", "Together these used 50 vCPU-minutes."]}}